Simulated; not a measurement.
{"formula": "YbYGe2O7", "space_group": "C2", "property": "relaxed structure and formation energy", "method": {"name": "r²SCAN", "program": "dft", "known_error": "On oxides and halides in our tests, it missed measured formation enthalpies by 0.07 eV per atom and volumes by 1% on average. Its competing phases and elements may have used any of our builds. Put on one zero, their energies agreed within 0.13 meV per atom in nine of ten, but about one magnetic run in fifty ended in another state."}, "notes": ["The values with spin–orbit coupling rest on a further run, with no atom moved and the spins started along c. All the others leave it out.", "The hull is built from a list of measured and predicted phases of these elements, in the same method. Most of those were relaxed by a learned potential and then loosely by DFT, which in a few left the potential's cell as it was.", "In our tests the cohesive energies of 22 transition metals missed by 0.4 eV per atom on average, and a compound carries its elements' errors in proportion.", "A label such as O1 counts that element's sites, in the structure's order.", "Our list of phases has no other structure of this formula, so none was compared.", "r²SCAN binds trivalent Yb too weakly, by about 0.6 eV for each Yb atom beyond its usual error, and divalent YbCl₂ by 0.4, in our tests against measurement. It also puts Yb's filled 4f levels too high, which narrows the gap of a compound of divalent Yb or closes it.", "Beside the open 4f shell of trivalent Ce, Eu or Yb, the gap in r²SCAN usually opens at the 4f levels, and was 4 to 8 times too narrow in our tests on five oxides.", "With spin–orbit coupling a gap in r²SCAN is usually too narrow, so it needn't be nearer the real one than the gap without.", "r²SCAN can choose the wrong magnetic order, or give one to a crystal that really has none."], "caution": "Some of these results are doubtful; see the notes after them.", "structure": {"cell": {"a": 6.953, "b": 9.098, "c": 4.928, "beta": 102.14}, "sites": [["Yb", "2a", 0, 0, 0], ["Y", "2a", 0, 0.613, 0], ["Ge", "4c", 0.2269, 0.3131, 0.4095], ["O", "2b", 0, 0.3474, 0.5], ["O", "4c", 0.1031, 0.8072, 0.2749], ["O", "4c", 0.2287, 0.1534, 0.2133], ["O", "4c", 0.2483, 0.4698, 0.2108]], "relaxed_in": "r²SCAN", "before_relaxation": {"source": "a calculated one from the Alexandria database", "space_group": "C2", "cell": {"a": 7.017, "b": 9.308, "c": 5.016, "beta": 102.35}, "sites": [["Yb", "2a", 0, 0, 0], ["Y", "2a", 0, 0.6155, 0], ["Ge", "4c", 0.227, 0.3115, 0.405], ["O", "2b", 0, 0.3334, 0.5], ["O", "4c", 0.102, 0.8076, 0.2791], ["O", "4c", 0.2347, 0.154, 0.2113], ["O", "4c", 0.2411, 0.4683, 0.2097]]}}, "values": {"formation_energy_eV_per_atom": -2.727, "energy_above_hull_meV_per_atom": 36, "cohesive_energy_eV_per_atom": 5.8, "band_gap_eV": 1.04, "gap_is_direct": false, "least_direct_gap_eV": 1.09, "density_g_per_cm3": 5.66, "volume_Å3_per_atom": 13.85, "magnetic_order": "ferromagnetic", "kind_of_order_is_decided_in_this_method": false, "net_moment_μB_per_formula_unit": 1.0, "formation_energy_with_spin_orbit_eV_per_atom": -2.736, "band_gap_with_spin_orbit_eV": 0.79, "dimensions_of_bonding": 3, "is_polar": true, "nearest_neighbours_Å": {"Ge–O": 1.74, "Yb–O": 2.21, "Y–O": 2.24}, "neighbours": {"Yb": "6 O (2 at 2.21, 2 at 2.23 and 2 at 2.24 Å)", "Y": "6 O (2 at 2.24, 2 at 2.25 and 2 at 2.37 Å)", "Ge": "4 O (1 at 1.74, 2 at 1.75 and 1 at 1.76 Å) [GeO₄ tetrahedron, angles 101 to 114°]", "O1": "2 Ge at 1.76 Å (159° apart)", "O2, O3 and O4": "1 Ge at 1.74 to 1.75 Å, 1 Yb at 2.21 to 2.24 Å and 1 Y at 2.24 to 2.37 Å"}, "shortest_distances_of_other_pairs_Å": {"Ge–Ge": 3.45, "Yb–Ge": 3.49, "Yb–Y": 3.52, "Y–Ge": 3.55}, "lowest_mixture_of_other_formulas": [{"formula": "Y2Ge2O7", "space_group": "Fd-3m", "share_of_atoms": 0.5, "formation_energy_eV_per_atom": -2.854, "structure_is_from": "the Materials Project"}, {"formula": "Yb2Ge2O7", "space_group": "Fd-3m", "share_of_atoms": 0.5, "formation_energy_eV_per_atom": -2.673, "structure_is_from": "the Materials Project"}], "energy_above_that_mixture_meV_per_atom": 36}, "notes_on_the_results": {"notes": ["DFT reaches this structure both by itself and after a learned potential has taken the relaxation's first steps. No distortion of lower symmetry was looked for, except any that an order of spins or orbitals brings, so the crystal may be unstable against one.", "The lowest orders that were compared lie within 1 meV per magnetic atom of each other, so in this method the crystal would order only below about 10 K, if at all, unless other pairs of spins couple more strongly.", "Through its 6 O, Yb shares edges with 3 Y, and corners with 6 Ge. Through its 6 O, Y shares edges with 3 Yb, and corners with 6 Ge. Through its 4 O, Ge shares corners with 3 Yb, 3 Y and 1 Ge (Ge–O–Ge 159°).", "The formation energy is relative to fcc Yb, hcp Y (ferromagnetic in r²SCAN, unlike the real metal; the moments lower that metal by about 40 meV per Y atom), diamond Ge and O₂ molecules.", "The magnetic order is undecided, since the lowest states are too close to rank with confidence.", "The band gap is indirect, from the zone-boundary point k = (0, 1, 0.5) to the zone-boundary point k = (0, 0, 0.5). Both edges of the gap belong to the minority spin. The least direct gap within one spin lies at a point near k = (0.03, 0.06, −0.36). Here k is in the reciprocal axes of the conventional cell."]}, "run_times": {"relaxation_and_ground_state": ["The learned potential PET-MAD, first guess at the structure, which DFT may not use (11 atoms): 10 s on 4 vCPUs (AMD EPYC).", "r²SCAN single point, 10 runs: from 11 s (11 atoms, 48 k-points, light settings) to 55 s (11 atoms, 60 k-points, spin-polarised) on 4 vCPUs (Intel Xeon), summing to 5.1 min.", "r²SCAN single point, 4 runs (spin-polarised): from 21 s (22 atoms, 32 k-points, light settings) to 65 s (22 atoms, 144 k-points) on 16 vCPUs (Intel Xeon), summing to 2.4 min.", "r²SCAN relaxation, 2 runs (11 atoms, spin-polarised): 31 s (60 k-points, 6 steps) and 45 s (120 k-points, 8 steps) on 16 vCPUs (Intel Xeon).", "r²SCAN single point with band energies, 2 runs (11 atoms, 288 k-points, spin-polarised): 28 s (bands at 40 k-points) and 47 s (bands at 125 k-points) on 16 vCPUs (Intel Xeon).", "r²SCAN single point with band energies (11 atoms, 48 k-points, bands at 17 k-points, spin-polarised): 40 s on 4 vCPUs (Intel Xeon).", "r²SCAN+SOC single point with band energies, 2 runs (11 atoms, 48 k-points): 24 s (bands at 17 k-points) and 28 s (with a search for the band edges over many further k-points) on 16 vCPUs (Intel Xeon).", "Together these used 1.9 vCPU-hours."]}}